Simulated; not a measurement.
{"formula": "SrSi2O5", "space_group": "Cmce", "property": "thermal expansion", "method": {"name": "the quasi-harmonic approximation to first order (Grüneisen's relation), by finite displacements in r²SCAN", "program": "The DFT code for the forces and stresses, with our own scripts for the phonons and their sums", "known_error": "In our test of r²SCAN on 31 insulators without moments, mostly simple and all bonded in three dimensions, the mean coefficient near 300 K was typically 9% from the measured one, and nine in ten were within 20%, while the seven whose axes were compared, all uniaxial, were typically 1 × 10⁻⁶/K off along an axis and 4 at worst, which a crystal that expands more may exceed."}, "notes": ["The phonons are frozen waves at 3 special wavevectors, in supercells of up to 64 atoms, with the crystal pulled and pushed by up to 0.8%.", "The modes and the stiffness are kept as at 0 K, so above 300 K a real crystal's coefficient usually rises further than these do.", "The full quasi-harmonic approximation, which lets the crystal soften as it swells, tends to overshoot in insulators. Here the full approximation takes each frequency as a straight line in the strain. In our test on seven cubic crystals, a fifth to a third of its rise over the first-order value came from that simplification.", "The listed modes are at the volume of 0 K, and their Grüneisen parameters are for pressure from all sides. A single mode's is less sure than a group's, above all at a low frequency.", "Left out are defects, melting and other changes of phase, and any anharmonicity beyond the modes' shift with strain.", "A mean coefficient is over the directions, and at one temperature unless a range is named. The bulk moduli are Reuss's bound. Those at 0 and 300 K are the static lattice's at those temperatures' volumes, so they have only the softening that comes from swelling. The modes are grouped by frequency, and their Grüneisen parameters are weighted by heat capacity. Those, the thermal pressures and any compliances are at the volume of 0 K with zero-point motion, and the mean coefficient is the thermal pressure over three times the modulus there.", "Wavevectors q are in the reciprocal axes of the conventional cell. After ≡ comes the shortest equivalent one.", "The remaining notes are on the crystal's structure and ground state.", "The gap in r²SCAN is typically 20 to 30% too narrow, by our tests."], "caution": "Some of these results are doubtful; see the notes after them.", "values": {"mean_linear_expansion_at_300_K_1e-6_per_K": 9.6, "expansion_by_axis_at_300_K_1e-6_per_K": {"a": 7.2, "b": 4.9, "c": 16.8}, "thermal_pressure_by_axis_at_300_K_MPa_per_K": {"a": 4.0, "b": 3.1, "c": 3.5}, "compliances_at_0_K_per_TPa": {"S11": 2.7, "S22": 3.13, "S33": 5.6, "S12": -0.74, "S13": -0.38, "S23": -0.47}, "mean_linear_expansion_by_temperature_1e-6_per_K": {"100 K": 5.1, "200 K": 8.1, "300 K": 9.6, "400 K": 10.5, "500 K": 11.0, "700 K": 11.5, "1000 K": 11.8, "1300 K": null}, "mean_linear_expansion_from_300_to_1000_K_1e-6_per_K": 11.2, "fully_quasi_harmonic_expansion_at_300_K_1e-6_per_K": 10.5, "mean_gruneisen_parameter_at_300_K": 1.35, "mean_frequency_by_third_of_the_modes_cm-1": {"lowest": 202, "middle": 451, "highest": 792}, "gruneisen_parameter_by_third_of_the_modes": {"lowest": 2.1, "middle": 0.7, "highest": 0.5}, "part_of_mean_expansion_by_third_of_the_modes_1e-6_per_K": {"lowest": 7.1, "middle": 1.9, "highest": 0.7}, "thermal_pressure_at_300_K_MPa_per_K": 3.5, "zero_point_swelling_percent_of_volume": 0.84, "volume_at_300_K_Å3_per_atom": 10.39, "density_at_300_K_g_per_cm3": 4.47, "static_bulk_modulus_GPa": 128, "bulk_modulus_at_0_K_GPa": 121, "bulk_modulus_at_300_K_GPa": 116, "heat_capacity_at_constant_pressure_at_300_K_J_per_K_mol_atoms": 16.4, "specific_heat_at_300_K_J_per_g_K": 0.587, "calculated_wavevectors": [{"at": "q = (0, 0, 1/2)", "percent_of_zone": 25.0, "modes_as_cm-1_and_gruneisen_parameter": [[37, 2.6], [37, 2.6], [39, 4.2], [39, 4.2], [74, 5.5], [74, 5.5], [110, 2.7], [110, 2.7], [122, 1.8], [122, 1.8], [125, 1.7], [125, 1.7], [171, 2.37], [171, 2.37], [175, 1.39], [175, 1.39], [184, 1.81], [184, 1.81], [208, 1.5], [208, 1.5], [215, 1.31], [215, 1.31], [252, 1.44], [252, 1.44], [263, 1.12], [263, 1.12], [289, 1.28], [289, 1.28], [295, 0.7], [295, 0.7], [312, 2.03], [312, 2.03], [344, 1.61], [344, 1.61], [359, 0.82], [359, 0.82], [362, 1.57], [362, 1.57], [366, 0.94], [366, 0.94], [389, 0.33], [389, 0.33], [405, 0.89], [405, 0.89], [407, 0.64], [407, 0.64], [437, 0.54], [437, 0.54], [449, 0.58], [449, 0.58], [480, 0.48], [480, 0.48], [484, 0.62], [484, 0.62], [487, 0.51], [487, 0.51], [506, 0.62], [506, 0.62], [510, 0.79], [510, 0.79], [583, 0.32], [583, 0.32], [605, 0.58], [605, 0.58], [630, 0.57], [630, 0.57], [630, 0.37], [630, 0.37], [656, 0.53], [656, 0.53], [662, 0.71], [662, 0.71], [681, 0.56], [681, 0.56], [733, 0.65], [733, 0.65], [739, 0.71], [739, 0.71], [795, 0.61], [795, 0.61], [804, 0.59], [804, 0.59], [809, 0.69], [809, 0.69], [824, 0.57], [824, 0.57], [837, 0.57], [837, 0.57], [868, 0.56], [868, 0.56], [869, 0.53], [869, 0.53], [999, 0.44], [999, 0.44], [1119, 0.4], [1119, 0.4]]}, {"at": "q = (1, 0, 1/2) ≡ (0, 1, 1/2)", "percent_of_zone": 25.0, "modes_as_cm-1_and_gruneisen_parameter": [[84, 5.2], [84, 5.2], [94, 5.4], [94, 5.4], [120, 3.4], [120, 3.4], [132, 1.5], [132, 1.5], [138, 2.2], [138, 2.2], [166, 1.3], [166, 1.3], [172, 1.38], [172, 1.38], [177, 2.38], [177, 2.38], [202, 1.36], [202, 1.36], [238, 1.57], [238, 1.57], [256, 2.61], [256, 2.61], [258, 1.16], [258, 1.16], [269, 1.09], [269, 1.09], [301, 1.01], [301, 1.01], [339, 0.87], [339, 0.87], [350, 1.43], [350, 1.43], [356, 1.4], [356, 1.4], [373, 0.2], [373, 0.2], [380, 0.89], [380, 0.89], [399, 0.66], [399, 0.66], [406, 0.64], [406, 0.64], [414, 0.92], [414, 0.92], [421, 0.83], [421, 0.83], [440, 0.83], [440, 0.83], [449, 0.68], [449, 0.68], [463, 0.7], [463, 0.7], [466, 0.52], [466, 0.52], [487, 0.72], [487, 0.72], [516, 0.49], [516, 0.49], [535, 0.45], [535, 0.45], [573, 0.87], [573, 0.87], [584, 0.47], [584, 0.47], [590, 0.54], [590, 0.54], [611, 0.59], [611, 0.59], [637, 0.45], [637, 0.45], [639, 0.39], [639, 0.39], [697, 0.55], [697, 0.55], [737, 0.71], [737, 0.71], [744, 0.45], [744, 0.45], [791, 0.56], [791, 0.56], [795, 0.61], [795, 0.61], [811, 0.56], [811, 0.56], [817, 0.67], [817, 0.67], [864, 0.54], [864, 0.54], [924, 0.51], [924, 0.51], [953, 0.55], [953, 0.55], [1002, 0.41], [1002, 0.41], [1031, 0.41], [1031, 0.41]]}, {"at": "q = (1/2, 1/2, 1/2)", "percent_of_zone": 50.0, "modes_as_cm-1_and_gruneisen_parameter": [[84, 5.3], [84, 5.3], [93, 5.2], [93, 5.2], [123, 2.2], [123, 2.2], [139, 2.0], [139, 2.0], [154, 1.8], [154, 1.8], [160, 1.9], [160, 1.9], [179, 2.12], [179, 2.12], [200, 2.13], [200, 2.13], [210, 1.02], [210, 1.02], [217, 1.2], [217, 1.2], [265, 1.46], [265, 1.46], [270, 1.53], [270, 1.53], [320, 1.21], [320, 1.21], [323, 0.97], [323, 0.97], [327, 0.99], [327, 0.99], [328, 1.05], [328, 1.05], [365, 0.92], [365, 0.92], [370, 0.88], [370, 0.88], [392, 0.78], [392, 0.78], [395, 0.72], [395, 0.72], [407, 0.92], [407, 0.92], [407, 0.85], [407, 0.85], [428, 0.65], [428, 0.65], [429, 0.66], [429, 0.66], [455, 0.67], [455, 0.67], [470, 0.79], [470, 0.79], [471, 0.72], [471, 0.72], [494, 0.95], [494, 0.95], [508, 0.42], [508, 0.42], [516, 0.71], [516, 0.71], [526, 0.37], [526, 0.37], [582, 0.67], [582, 0.67], [615, 0.51], [615, 0.51], [618, 0.49], [618, 0.49], [644, 0.44], [644, 0.44], [645, 0.44], [645, 0.44], [691, 0.55], [691, 0.55], [703, 0.61], [703, 0.61], [784, 0.63], [784, 0.63], [787, 0.62], [787, 0.62], [821, 0.53], [821, 0.53], [823, 0.58], [823, 0.58], [836, 0.5], [836, 0.5], [837, 0.57], [837, 0.57], [915, 0.54], [915, 0.54], [930, 0.53], [930, 0.53], [1019, 0.42], [1019, 0.42], [1022, 0.43], [1022, 0.43]]}]}, "structure": {"cell": {"a": 5.242, "b": 9.29, "c": 13.467}, "sites": [["Sr", "8f", 0, 0.1591, 0.0836], ["Si", "8f", 0, 0.008, 0.6381], ["Si", "8f", 0, 0.1764, 0.8172], ["O", "8e", 0.25, 0.2515, 0.25], ["O", "8f", 0, 0.0144, 0.7569], ["O", "8f", 0, 0.1626, 0.3977], ["O", "16g", 0.2455, 0.0924, 0.9066]], "relaxed_in": "r²SCAN", "starting_structure": "a measured one from the Crystallography Open Database"}, "ground_state": {"method": "r²SCAN", "program": "dft", "energy_above_hull_meV_per_atom": 117, "magnetic_order": "none"}, "notes_on_the_results": {"notes": ["As a check, a set that samples the zone more coarsely (one special wavevector, in a supercell of 64 atoms) gives a mean coefficient of 9.4 × 10⁻⁶/K and a mean Grüneisen parameter of 1.32, both at 300 K. Along an axis the two sets' coefficients differ by up to 0.9 × 10⁻⁶/K. Both sets were chosen by the learned potentials PET-OMAD and PET-MAD, which give 7.8 and 9.7 × 10⁻⁶/K for the mean coefficient at 300 K, on structures that the potentials relaxed and DFT didn't.", "By 1300 K its length along an axis has changed by over 1.7%, beyond which this first-order theory isn't trusted. At face value, and if the crystal stays solid, its mean coefficient is 12.0 × 10⁻⁶/K at 1300 K, which isn't counted as a result.", "In the coarser set of wavevectors, the Grüneisen parameters of the groups of modes differ by up to 0.05, and their mean frequencies by up to 5%.", "No mode at these wavevectors has a negative Grüneisen parameter.", "In DFT the crystal has no imaginary mode at the wavevectors that were calculated for these numbers, near the volume that zero-point motion gives it. It is stable throughout the zone in the learned potentials PET-OMAD, PET-MAD and PET-OMat, on structures that the potentials relaxed and DFT didn't.", "A separate calculation of its harmonic spectrum, by frozen waves, found no imaginary mode at its own wavevectors.", "The remaining notes are on the crystal's structure and ground state.", "Learned potentials relaxed some other structures of this formula and put them higher, and DFT didn't calculate them, so one may still be lower."]}, "run_times": {"this_property": ["The learned potential PET-OMAD, relaxation, and quasi-harmonic phonons in supercells (32-atom unit cell): 4.1 min on 16 vCPUs (AMD EPYC).", "The learned potential PET-MAD, relaxation, and quasi-harmonic phonons in supercells (32-atom unit cell): 5.5 min on 16 vCPUs (AMD EPYC).", "The learned potential PET-OMat, relaxation, and quasi-harmonic phonons in supercells (32-atom unit cell): 3.5 min on 16 vCPUs (AMD EPYC).", "r²SCAN single point, 44 runs (32 atoms, 72 k-points): 16 to 30 s each on 4 vCPUs (AMD EPYC), summing to 16 min.", "r²SCAN single point, 324 runs (64 atoms): from 12 s to 46 s (both of those: 20 k-points) on 16 vCPUs, summing to 1.9 h.", "Together these used 35 vCPU-hours."]}}